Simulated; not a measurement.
{"formula": "PrZn3P3", "space_group": "P6_3/mmc", "property": "electronic permittivity and Born charges", "method": {"name": "HSE06 perturbation theory, with the ions held, on the structure from r²SCAN", "program": "our DFT code", "known_error": "In our tests of HSE06 on 19 crystals without moments, the electronic permittivity was typically 2% from the measured one, and at worst 35% too low, but no tested crystal had 4f in the core."}, "notes": ["The indices and the reflectance, at normal incidence, hold well below the gap and above the vibrations, and the polarisability is by Clausius and Mossotti's relation. A single permittivity is a mean over directions, and the single index and the reflectance follow from the mean electronic permittivity. The principal indices are listed lowest first, and the birefringence is their spread.", "Tensors have x along a and y in the plane of a and b, and a Born tensor is that of the atom at its site's listed position, with a row for each direction of the field. An element's sites are numbered in the structure's order.", "The remaining notes are on the crystal's structure and ground state.", "Pr is calculated as trivalent, with its 4f electrons held in the core, so their moment and levels are left out. Its PAW file is pslibrary's, regenerated with an added f projector that was set by agreement with VASP."], "caution": "Some of these results are doubtful; see the notes after them.", "values": {"electronic_permittivity": 11.6, "refractive_index": 3.41, "principal_refractive_indices": [3.381, 3.381, 3.464], "birefringence": 0.083, "reflectance_below_the_gap": 0.299, "electronic_polarisability_Å3_per_formula_unit": 26.3, "electronic_permittivity_tensor": [[11.4, 0, 0], [0, 11.4, 0], [0, 0, 12.0]], "born_charges_e": [{"site": "Pr", "mean": 4.16, "tensor": [[4.32, 0, 0], [0, 4.32, 0], [0, 0, 3.84]]}, {"site": "Zn1", "mean": 1.85, "tensor": [[1.94, 0, 0], [0, 1.94, 0], [0, 0, 1.66]]}, {"site": "Zn2", "mean": 2.07, "tensor": [[1.78, 0, 0], [0, 1.78, 0], [0, 0, 2.66]]}, {"site": "P1", "mean": -2.83, "tensor": [[-2.1, 0, 0], [0, -2.1, 0], [0, 0, -4.28]]}, {"site": "P2", "mean": -3.66, "tensor": [[-3.86, 0, 0], [0, -3.86, 0], [0, 0, -3.27]]}]}, "structure": {"cell": {"a": 4.032, "c": 20.11}, "sites": [["Pr", "2a", 0, 0, 0], ["Zn", "2c", "1/3", "2/3", 0.25], ["Zn", "4f", "1/3", "2/3", 0.6308], ["P", "2d", "1/3", "2/3", 0.75], ["P", "4f", "1/3", "2/3", 0.0895]], "relaxed_in": "r²SCAN", "starting_structure": "a measured one from the Crystallography Open Database"}, "ground_state": {"method": "r²SCAN", "program": "our DFT code", "energy_above_hull_meV_per_atom": 0, "magnetic_order_without_4f_moments": "none"}, "notes_on_the_results": {"notes": ["Our DFT code puts the error of ε∞ from its k-points at 0.13, or 1.1% of its mean, which is within the 5% that we allow.", "Where the gap without exact exchange is narrow or closed, as it is here, HSE06's electronic permittivity can be far off.", "The structure's stability wasn't tested in HSE06. In r²SCAN a vibration at Γ is imaginary, at 23i cm⁻¹.", "The remaining notes are on the crystal's structure and ground state.", "In r²SCAN, a gap as narrow as this crystal's is often half the real one, or less."]}, "run_times": {"this_property": ["Our DFT code, HSE06 single point (14 atoms, 72 k-points): 95 s on 16 vCPUs (AMD EPYC).", "Our DFT code, HSE06 DFPT permittivity and Born charges with their ground state (14 atoms, 72 k-points, 1,024-point k-mesh for the field's response in a reduced basis, 9-point k-mesh for the exact exchange in that response): 18 min on 32 vCPUs (AMD EPYC).", "Together these used 10 vCPU-hours."]}}